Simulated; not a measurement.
{"formula": "Tl2TcClF5", "space_group": "I4mm", "property": "refractive index and optical absorption", "method": {"name": "r²SCAN by independent particles, moved to HSE06's gap, without excitons, local fields, phonons or spin–orbit coupling", "program": "dft", "known_error": "We have no test on magnets, and in our tests on 54 other crystals with direct gaps over 1.2 eV, it missed the refractive index measured below the gap by 3% on average."}, "notes": ["In a magnet one shift for all transitions is crude, and those within an ion's own shell, which colour many such crystals, are missing. With Tl, spin–orbit coupling could lower the edge by anything from almost nothing to about 1.2 eV, and no value from this spectrum is corrected for that. If p, d or f levels of Tl form a band edge, spin–orbit coupling mixes them, which can brighten a weak or forbidden transition, though not one that parity forbids.", "Spin–orbit coupling, which is left out, may change the gap and this spectrum.", "The onsets share the error of HSE06's gap. In our one test on a magnet of a 4d or 5d metal HSE06's gap was about 2 eV wider than the measured one, and in 44 magnetic insulators of 3d metals it missed by 0.7 eV on average.", "The remaining notes are on the crystal's structure and ground state.", "With spin–orbit coupling a gap in r²SCAN is usually too narrow, so it needn't be nearer the real one than the gap without.", "r²SCAN can choose the wrong magnetic order, or give one to a crystal that really has none."], "caution": "The crystal's structure or ground state is in some doubt; see the notes after the results.", "values": {"refractive_index_at_long_wavelengths": 1.8, "electronic_permittivity": 3.24, "refractive_index_at_589_nm": 1.83, "refractive_index_at_589_nm_by_polarisation": {"across c": 1.82, "along c": 1.85}, "birefringence_at_long_wavelengths": 0.026, "birefringence_at_589_nm": 0.031, "abbe_number": 34, "onset_of_direct_absorption_at_1_per_μm_eV": 3.94, "onset_above_band_gap_eV": 0.07, "onset_of_direct_absorption_at_10_per_μm_eV": 5.07, "direct_absorption_at_589_nm_per_μm": 0, "efficiency_of_an_ideal_solar_cell_0.5_μm_thick_by_direct_absorption_percent": 0.0}, "structure": {"cell": {"a": 6.467, "c": 8.357}, "sites": [["Tl", "4b", 0, 0.5, 0], ["Tc", "2a", 0, 0, 0.2481], ["Cl", "2a", 0, 0, 0.9665], ["F", "2a", 0, 0, 0.4794], ["F", "8c", 0.2124, 0.2124, 0.2501]], "relaxed_in": "r²SCAN", "starting_structure": "a calculated one from the Alexandria database"}, "ground_state": {"method": "r²SCAN", "program": "dft", "energy_above_hull_meV_per_atom": 34, "magnetic_order": "antiferromagnetic"}, "notes_on_the_results": {"notes": ["Every transition is moved up by 1.31 eV, which makes the least direct gap 3.94 eV, as in HSE06. The band gap in HSE06 is 3.88 eV, and without phonons nothing is absorbed between the two.", "The transition across r²SCAN's least direct gap is forbidden or nearly so: its Kane energy 2|p|²/m is under 0.01 eV. The first transition at that point whose mean Kane energy is 1 eV or more lies 2.48 eV higher.", "The polarisations' onsets lie close together: their spread, from where one reaches 1 per μm to where all do, is 0.03 eV.", "Up to 11 eV, the mean ε₂, smoothed by 0.1 eV, has peaks of 0.58 at 5.2 eV, 5.7 at 8.6 eV and 5.3 at 9.3 eV.", "The remaining notes are on the crystal's structure and ground state.", "Without a U, the gap in r²SCAN of a compound with moments on an open d shell can be several times too narrow."]}, "run_times": {"this_property": ["HSE06 single point with band energies (18 atoms, 32 k-points, bands at 1 k-point, spin-polarised): 18 s on 16 vCPUs (AMD EPYC).", "r²SCAN single point with independent-particle optics (18 atoms, 96 k-points, 48-point k-mesh for the optics, 161 bands, k·p interpolation between the k-points, spin-polarised): 3.3 min on 4 vCPUs (Intel Xeon).", "r²SCAN single point with independent-particle optics (18 atoms, 96 k-points, 1 k-point for the optics, 43 empty bands, spin-polarised): 68 s on 4 vCPUs (Intel Xeon).", "Together these used 23 vCPU-minutes."]}}